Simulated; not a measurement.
{"formula": "CaAcSnN3", "space_group": "Pmmn", "property": "band gap", "method": {"name": "HSE06, without phonons or spin–orbit coupling, but for the values that name the coupling", "program": "dft", "known_error": "In our tests on 150 semiconductors to which it gave 1 to 4 eV, HSE06 missed the measured gap by 0.3 eV on average, and was up to about 1 eV too narrow in ionic ones."}, "notes": ["The change that spin–orbit coupling makes to the gap is from HSE06 made self-consistent with it."], "structure": {"origin_choice": 2, "cell": {"a": 3.532, "b": 6.181, "c": 9.127}, "sites": [["Ca", "2a", 0.25, 0.25, 0.0347], ["Ac", "2b", 0.25, 0.75, 0.3117], ["Sn", "2b", 0.25, 0.75, 0.6822], ["N", "2a", 0.25, 0.25, 0.451], ["N", "4e", 0.25, 0.0033, 0.8281]], "relaxed_in": "r²SCAN", "starting_structure": "a calculated one from the Alexandria database"}, "values": {"band_gap_eV": 1.58, "gap_type": "direct", "valence_top_at": "Γ", "conduction_bottom_at": "Γ", "least_direct_gap_eV": 1.58, "band_gap_with_spin_orbit_eV": 1.57, "least_direct_gap_with_spin_orbit_eV": 1.57}, "ground_state": {"method": "r²SCAN", "program": "dft", "energy_above_hull_meV_per_atom": 20, "band_gap_eV": 0.96, "band_gap_with_spin_orbit_eV": 0.95, "magnetic_order": "none"}, "notes_on_the_results": {"notes": ["The remaining notes are on the crystal's structure and ground state.", "The crystal's relaxation began in space group P2_1/m with 12 atoms in the primitive cell, and ended within 0.03 Å of the higher symmetry of space group Pmmn."]}, "run_times": {"this_property": ["HSE06 single point with band energies (12 atoms, 72 k-points, bands at 2 k-points): 92 s on 16 vCPUs (Intel Xeon).", "HSE06 single point (12 atoms, 30 k-points): 30 s on 16 vCPUs (Intel Xeon).", "HSE06+SOC single point (12 atoms, 30 k-points): 3.6 min on 32 vCPUs (Intel Xeon).", "Together these used 2.5 vCPU-hours."]}}